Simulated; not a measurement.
{"formula": "SrCa2PdO5", "space_group": "Immm", "property": "refractive index and optical absorption", "method": {"name": "r²SCAN by independent particles, moved to HSE06's gap, without excitons, local fields, phonons or spin–orbit coupling", "program": "dft", "known_error": "In our tests on 54 crystals with direct gaps over 1.2 eV, it missed the refractive index measured below the gap by 3% on average, while Abbe numbers were about a quarter too high, and absorption near the edge was often only half the measured."}, "notes": ["The onsets share the error of HSE06's gap. We have no test on such crystals, and in our tests on nine compounds of Pd, Pt or Ir without moments, none an oxide, fluoride or chloride, HSE06 missed the measured gap by 0.3 eV on average, either way."], "caution": "Some of these results are doubtful; see the notes after them.", "values": {"refractive_index_at_long_wavelengths": 2.28, "electronic_permittivity": 5.2, "refractive_index_at_589_nm": 2.48, "refractive_index_at_589_nm_by_polarisation": {"along a": 2.73, "along b": 2.22, "along c": 2.48}, "birefringence_at_long_wavelengths": 0.11, "birefringence_at_589_nm": 0.503, "abbe_number": null, "onset_of_direct_absorption_at_1_per_μm_eV": 1.79, "onset_above_band_gap_eV": 0.31, "onset_of_direct_absorption_at_10_per_μm_eV": 2.62, "direct_absorption_at_589_nm_per_μm": 2.5, "efficiency_of_an_ideal_solar_cell_0.5_μm_thick_by_direct_absorption_percent": 21.1}, "structure": {"cell": {"a": 3.834, "b": 5.657, "c": 11.134}, "sites": [["Sr", "2a", 0, 0, 0], ["Ca", "4j", 0.5, 0, 0.2899], ["Pd", "2c", 0.5, 0.5, 0], ["O", "2d", 0.5, 0, 0.5], ["O", "8l", 0, 0.2427, 0.3677]], "relaxed_in": "r²SCAN", "starting_structure": "a calculated one from the Alexandria database"}, "ground_state": {"method": "r²SCAN", "program": "dft", "energy_above_hull_meV_per_atom": 58, "magnetic_order": "none"}, "notes_on_the_results": {"notes": ["Every transition is moved up by 0.99 eV, which makes the least direct gap 1.74 eV, as in HSE06. The band gap in HSE06 is 1.48 eV, and without phonons nothing is absorbed between the two.", "The transition across r²SCAN's least direct gap, at Γ, is weak: its Kane energy 2|p|²/m is 0.18 eV, as a mean over polarisations (0.00 along a, 0.55 along b and 0.00 along c). That is summed over the 2 transitions within about 0.03 eV of the lowest. The first transition at that point whose mean Kane energy is 1 eV or more lies 0.75 eV higher.", "Some polarisation reaches 1 per μm at 1.75 eV, and at 1.90 eV all of them do, a spread of 0.15 eV. By axis, it is first reached at 1.90 eV along a, 1.75 eV along b and 1.82 eV along c.", "Up to 9 eV, the mean ε₂, smoothed by 0.1 eV, has 6 peaks, of which the lowest in energy and the most prominent are 5.0 at 2.8 eV, 2.6 at 4.0 eV, 6.0 at 5.3 eV and 5.9 at 6.1 eV.", "Light of 589 nm lies above the direct gap, so the index there is the real part of a complex one, which we haven't tested and which can change fast with the wavelength. The mean index rises by 0.3766 from 656 to 486 nm, for an Abbe number of 3.9, which doesn't count, since the crystal absorbs at or near those wavelengths.", "Sunlight (AM1.5G) offers 29.6 mA/cm² above the band gap of 1.48 eV, of which a film 500 nm thick on a mirror, with no reflection at its front, absorbs 19.6 by direct transitions. With only the radiative loss of a perfect absorber with that gap, a film's efficiency would be 21.1%. That is as uncertain as the absorption near the edge.", "The shift exceeds the gap that it corrects, so the strength of the absorption near the edge is uncertain.", "The remaining notes are on the crystal's structure and ground state.", "In r²SCAN, a gap as narrow as this crystal's is often half the real one, or less."]}, "run_times": {"this_property": ["HSE06 single point with band energies (9 atoms, 135 k-points, bands at 10 k-points): 19 s on 16 vCPUs (AMD EPYC).", "r²SCAN single point with independent-particle optics (9 atoms, 300 k-points, 150-point k-mesh for the optics, 86 bands, k·p interpolation between the k-points): 48 s on 4 vCPUs (AMD EPYC).", "r²SCAN single point with independent-particle optics (9 atoms, 300 k-points, 1 k-point for the optics, 33 empty bands): 16 s on 4 vCPUs (AMD EPYC).", "Together these used 9.3 vCPU-minutes."]}}